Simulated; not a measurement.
{"formula": "Co4TeO8", "space_group": "P-1", "property": "electric field gradients and quadrupole couplings", "method": {"name": "r²SCAN+U (U = 2.3 eV on Co)", "program": "dft", "known_error": "In our tests on 74 crystals, none a known magnet or with a U, 83 quadrupole couplings lay typically 10% from the measured ones, but small ones can be far off, and in four salts with nearly degenerate d orbitals Fe's Mössbauer splittings were mostly 1.6 to 3 times too large."}, "notes": ["The gradients are for atoms at rest. Vzz is the tensor's principal value of largest size. A coupling is the size of eQVzz/h, for the isotope's tabulated quadrupole moment Q (Stone, IAEA, INDC(NDS)-0833, 2021). A site's number counts its element's sites in the structure's order.", "Spin–orbit coupling is left out, which can move the gradients at and beside Te. In our tests it moved some heavy elements' by next to nothing, and Bi's in Bi₂Se₃ by over half.", "The gradients are those of the magnetic state, whose order, uneven filling of the orbitals or slight distortion can give a site a gradient or an asymmetry that the structure's symmetry forbids. Where it makes a site's atoms differ, the largest is given. An NQR line leaves out the hyperfine field of that order, which would split it.", "The remaining notes are on the crystal's structure and ground state.", "In our tests on oxides, the gap in r²SCAN with a U missed measured ones by 0.5 eV on average, and was about as often too wide as too narrow.", "r²SCAN+U can choose the wrong magnetic order, or give one to a crystal that really has none.", "With a U, an order of the d orbitals can distort a crystal far more than it really does."], "caution": "Some of these results are doubtful; see the notes after them.", "values": {"sites": {"Co1": {"Vzz_1e21_V_per_m2": -11.1, "asymmetry": 0.63, "Vzz_axis": "at 82° to its shortest bond (to O)", "isotope": "59Co", "quadrupole_coupling_size_MHz": 112, "highest_NQR_line_MHz": 23.0}, "Co2": {"Vzz_1e21_V_per_m2": -3.75, "asymmetry": 0.94, "Vzz_axis": "at 14° to its shortest bond (to O)", "isotope": "59Co", "quadrupole_coupling_size_MHz": 38.0, "highest_NQR_line_MHz": 7.38}, "Co3": {"Vzz_1e21_V_per_m2": -12.9, "asymmetry": 0.62, "Vzz_axis": "at 51° to its shortest bond (to O)", "isotope": "59Co", "quadrupole_coupling_size_MHz": 131, "highest_NQR_line_MHz": 26.9}, "Co4": {"Vzz_1e21_V_per_m2": 9.57, "asymmetry": 0.6, "Vzz_axis": "at 63° to its shortest bond (to O)", "isotope": "59Co", "quadrupole_coupling_size_MHz": 97.2, "highest_NQR_line_MHz": 20.0}, "Co5": {"Vzz_1e21_V_per_m2": -11.7, "asymmetry": 0.53, "Vzz_axis": "at 81° to its shortest bond (to O)", "isotope": "59Co", "quadrupole_coupling_size_MHz": 119, "highest_NQR_line_MHz": 24.7}, "Co6": {"Vzz_1e21_V_per_m2": 9.44, "asymmetry": 0.61, "Vzz_axis": "at 66° to its shortest bond (to O)", "isotope": "59Co", "quadrupole_coupling_size_MHz": 95.8, "highest_NQR_line_MHz": 19.7}, "Co7": {"Vzz_1e21_V_per_m2": -9.57, "asymmetry": 0.63, "Vzz_axis": "at 75° to its shortest bond (to O)", "isotope": "59Co", "quadrupole_coupling_size_MHz": 97.2, "highest_NQR_line_MHz": 20.0}, "Te1": {"Vzz_1e21_V_per_m2": 11.0, "asymmetry": 0.74}, "Te2": {"Vzz_1e21_V_per_m2": -13.6, "asymmetry": 0.15}, "O1": {"Vzz_1e21_V_per_m2": 4.19, "asymmetry": 0.23, "isotope": "17O", "quadrupole_coupling_size_MHz": 2.59, "highest_NQR_line_MHz": 0.77}, "O2": {"Vzz_1e21_V_per_m2": 3.79, "asymmetry": 0.43, "isotope": "17O", "quadrupole_coupling_size_MHz": 2.35, "highest_NQR_line_MHz": 0.681}, "O3": {"Vzz_1e21_V_per_m2": 8.51, "asymmetry": 0.9, "isotope": "17O", "quadrupole_coupling_size_MHz": 5.27, "highest_NQR_line_MHz": 1.42}, "O4": {"Vzz_1e21_V_per_m2": 10.2, "asymmetry": 0.75, "isotope": "17O", "quadrupole_coupling_size_MHz": 6.32, "highest_NQR_line_MHz": 1.74}, "O5": {"Vzz_1e21_V_per_m2": 7.2, "asymmetry": 0.1, "isotope": "17O", "quadrupole_coupling_size_MHz": 4.46, "highest_NQR_line_MHz": 1.33}, "O6": {"Vzz_1e21_V_per_m2": 6.08, "asymmetry": 0.1, "isotope": "17O", "quadrupole_coupling_size_MHz": 3.76, "highest_NQR_line_MHz": 1.13}, "O7": {"Vzz_1e21_V_per_m2": 6.54, "asymmetry": 0.05, "isotope": "17O", "quadrupole_coupling_size_MHz": 4.05, "highest_NQR_line_MHz": 1.21}, "O8": {"Vzz_1e21_V_per_m2": 8.15, "asymmetry": 0.64, "isotope": "17O", "quadrupole_coupling_size_MHz": 5.05, "highest_NQR_line_MHz": 1.42}}}, "structure": {"cell": {"a": 5.88, "b": 6.029, "c": 10.082, "alpha": 91.23, "beta": 102.61, "gamma": 119.11}, "sites": [["Co", "1a", 0, 0, 0], ["Co", "1b", 0, 0, 0.5], ["Co", "1c", 0, 0.5, 0], ["Co", "1d", 0.5, 0, 0], ["Co", "1g", 0, 0.5, 0.5], ["Co", "1h", 0.5, 0.5, 0.5], ["Co", "2i", 0.0075, 0.2526, 0.7495], ["Te", "1e", 0.5, 0.5, 0], ["Te", "1f", 0.5, 0, 0.5], ["O", "2i", 0.1883, 0.346, 0.5919], ["O", "2i", 0.188, 0.8458, 0.0932], ["O", "2i", 0.2406, 0.4033, 0.1066], ["O", "2i", 0.2441, 0.9008, 0.6084], ["O", "2i", 0.2589, 0.1035, 0.3889], ["O", "2i", 0.2662, 0.151, 0.8971], ["O", "2i", 0.2678, 0.6529, 0.3969], ["O", "2i", 0.2861, 0.6123, 0.8816]], "relaxed_in": "r²SCAN+U (U = 2.3 eV on Co)", "starting_structure": "a calculated one from the Materials Project"}, "ground_state": {"method": "r²SCAN+U", "program": "dft", "energy_above_hull_meV_per_atom": 136, "magnetic_order": "ferrimagnetic"}, "notes_on_the_results": {"notes": ["By Löwdin's projections, Co1's d orbitals hold 7.13 electrons, and dxy + dx²−y² − (dxz + dyz)/2 − dz² is −0.45, with z along the axis of Vzz; Co3's d orbitals hold 7.14 electrons, and dxy + dx²−y² − (dxz + dyz)/2 − dz² is −0.49, with z along the axis of Vzz; Co5's d orbitals hold 7.14 electrons, and dxy + dx²−y² − (dxz + dyz)/2 − dz² is −0.51, with z along the axis of Vzz. These counts move charge from anions to cations, so they compare only between sites with like neighbours, and to about 0.03 electron. A positive imbalance makes Vzz more positive, but uneven p orbitals, which aren't counted, often outweigh it.", "Where the asymmetry is near 1, Vzz's sign and axis say little.", "The remaining notes are on the crystal's structure and ground state.", "The crystal's relaxation began in space group C2/m with 26 atoms in the primitive cell, and didn't keep that symmetry.", "The electrons with a U may settle in several states, and this is the lowest that a search found in this cell."]}, "run_times": {"this_property": ["r²SCAN+U single point with electric field gradients (26 atoms, 144 k-points, spin-polarised): 2.3 min on 16 vCPUs (AMD EPYC).", "r²SCAN+U single point (26 atoms, 144 k-points, spin-polarised): 2.6 min on 16 vCPUs (AMD EPYC).", "Together these used 78 vCPU-minutes."]}}